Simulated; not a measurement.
{"formula": "CdMn5Cl12", "space_group": "C2/m", "property": "band gap", "method": {"name": "HSE06, without phonons or spin–orbit coupling", "program": "dft"}, "notes": ["Whether the gap is direct is left open, since the calculated cell is nearly 3 copies of a smaller one, whose bands it folds together.", "Excitations within a partly filled d shell can absorb light far below this gap.", "The remaining notes are on the crystal's structure and ground state.", "r²SCAN+U+rVV10 can choose the wrong magnetic order, or give one to a crystal that really has none."], "caution": "The crystal's structure or ground state is in some doubt; see the notes after the results.", "structure": {"cell": {"a": 6.435, "b": 11.145, "c": 11.824, "beta": 79.55}, "sites": [["Cd", "2a", 0, 0, 0], ["Mn", "2d", 0, 0.5, 0.5], ["Mn", "4g", 0, 0.3334, 0], ["Mn", "4h", 0, 0.1667, 0.5], ["Cl", "4i", 0.206, 0, 0.3813], ["Cl", "4i", 0.3841, 0, 0.8781], ["Cl", "8j", 0.2063, 0.3335, 0.3814], ["Cl", "8j", 0.1311, 0.1717, 0.1219]], "relaxed_in": "r²SCAN+U+rVV10 (U = 1.7 eV on Mn)", "starting_structure": "a guess, made by putting other elements into another crystal's structure, and relaxing or resizing it with learned potentials"}, "values": {"band_gap_eV": 4.72, "gap_type": null, "least_direct_gap_eV": null, "sizes_of_the_largest_moments_within_atomic_spheres_μB": {"Mn": 4.51}}, "ground_state": {"method": "r²SCAN+U+rVV10", "program": "dft", "energy_above_hull_meV_per_atom": 2, "band_gap_eV": 3.97, "magnetic_order": "ferrimagnetic", "kind_of_order_is_decided_in_this_method": false}, "notes_on_the_results": {"notes": ["The remaining notes are on the crystal's structure and ground state.", "The magnetic order is undecided, since the lowest states are too close to rank with confidence."], "on_the_method": {"known_error": "We have no test on such salts of divalent manganese, and in our tests on ten ionic halides without moments, to which it gave 4 to 6 eV, HSE06 was 1.1 to 2.6 eV narrower than the measured band gap."}}, "run_times": {"this_property": ["HSE06 single point with band energies (18 atoms, 12 k-points, bands at 7 k-points, spin-polarised): 49 s on 16 vCPUs (Intel Xeon)."]}}